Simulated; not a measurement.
{"guest": "Zn", "face": "C54-TiSi₂(131)", "about": "Zn in place of Si, from the face inwards. That bears on whether it gathers at the face of a growing film of TiSi2, or is buried in it. The face was cut from the crystal with a = 4.81, b = 8.27, c = 8.54 Å, with Si and Ti outermost.", "method": "Plane-wave PAW DFT in VASP 6.6.1, with its usual datasets at 450 eV. rev-vdW-DF2 made the structures, from the proposals of the learned potential PET-MAD. RPBE, BEEF-vdW and r²SCAN+rVV10 are single points on those, with all lengths scaled to each one's own lattice. The face is an ideal one, in a small cell with no other defect, and energies are electronic unless they say otherwise. The slab is Ti20Si40, 9.8 Å thick with its lowest 18 atoms held, in a cell of 0.74 nm² by 23.3 Å. Its k-mesh is 3×2 shifted for structures and 4×4 shifted for energies, which are extrapolated from a Gaussian smearing of 0.2 eV, and have a dipole correction. The slab's runs have no spin, and each state was tested for a magnet from one start in rev-vdW-DF2. Against rev-vdW-DF2's, lengths are +0.7% in RPBE, -0.1% in BEEF-vdW, -0.4% in r²SCAN+rVV10. The guest is counted from solid Zn, and the atom that it replaces from solid Si, which needn't be in equilibrium with this compound.", "search": "One Si atom was replaced in each of 4 of its planes. At each site, PET-MAD relaxed 32 starts up to 1.5 Å off the site, and DFT the lowest one or two that stayed within 2.4 Å of it and left the other atoms on theirs. Any structure in which whole planes of the film had slid was set aside, even if lower, since these values are for the unfaulted film. The guest may be lower between the atoms, on top of the face, or where a neighbour has filled the site, none of which is sought here, and nor is any barrier.", "known_errors": ["Our check against measurements, mostly quoted ones, had only lone atoms in pure metals, with no halogen and only two on a lattice site. It added the interstitials' zero-point energies. For the deepest H's energy against the enthalpy of solution in the bulk, in 14 cases (H), rev-vdW-DF2 was off by a mean 0.11 eV (24% of their mean size), and by 21% in the changes between them, which met our mark. The first figure is 42% in RPBE, 52% in BEEF-vdW and 23% in r²SCAN+rVV10. For the face's state against the deepest, beside the enthalpy of segregation, in 15 cases (C, S, Si and H), rev-vdW-DF2 was off by a mean 0.29 eV (23% of their mean size), and by 56% in the changes between them, which missed our mark. The first figure is 25% in RPBE, 25% in BEEF-vdW and 30% in r²SCAN+rVV10. Those on a lattice site were off by 0.70 eV (50%) and 0.75 eV (79%), against measurements that we had marked beforehand as weak.", "In random samples, the differences between a case's states and tops moved by a mean 0.01 eV (1% of their mean size) and at most 0.10 eV, in 174 cases, with two more k-points each way in rev-vdW-DF2. Lone atoms' formation energies then moved by a mean 0.01 eV (1% of their mean size) and at most 0.14 eV, in 171 cases. The Bader charges' grid wasn't tested.", "Our DFT code, a second code with its own datasets, differed on the energies between states and tops by a mean 0.02 eV (1% of their mean size) and at most 0.14 eV, in 122 cases, and in r²SCAN+rVV10 by a mean 0.02 eV (1% of their mean size) and at most 0.15 eV, in 122 cases. It didn't repeat the formation energies.", "On lattice sites, a larger slab moved those differences in rev-vdW-DF2 by a mean 0.11 eV (13% of their mean size) and at most 0.53 eV, in 18 cases, and the formation energies by a mean 0.09 eV (5% of their mean size) and at most 0.59 eV, in 20 cases.", "Between the atoms, a larger slab moved those differences in rev-vdW-DF2 by a mean 0.08 eV (4% of their mean size) and at most 0.37 eV, in 9 cases, and the formation energies by a mean 0.05 eV (4% of their mean size) and at most 0.20 eV, in 9 cases.", "With three times the starts, on the same potential, 1 of 119 states and 1 of 15 tops were new or over 0.05 eV lower."], "sites": [{"site_under_the_outermost_atoms_Å": 0.0, "the_guest_lies": "in the site", "formation_energy_eV": {"rev-vdW-DF2": 0.57, "RPBE": 0.54, "BEEF-vdW": 0.49, "r²SCAN+rVV10": 0.66, "range": "0.17 eV, 30% of their mean size", "signs": "agree"}, "energy_over_that_at_4.6_Å_eV": {"rev-vdW-DF2": -0.51, "RPBE": -0.55, "BEEF-vdW": -0.65, "r²SCAN+rVV10": -0.43, "range": "0.22 eV, 41% of their mean size", "signs": "agree"}, "in_rev-vdW-DF2": {"move_off_the_site_Å": 0.39, "height_over_the_clean_face's_outermost_atoms_Å": 0.38, "nearest_neighbours_Å": {"Ti": [2.65, 2.76, 2.82, 3.04], "Si": [2.68, 2.75, 3.07, 3.15]}, "bader_charge_e": -0.28, "largest_move_of_a_film_atom_Å": 0.08, "it_and_its_neighbours_Å": "Zn 0.00 0.00 0.38; Ti 0.80 2.32 -0.60; Si -2.65 -0.10 0.03; Si 1.35 -2.15 -0.67; Ti -1.29 -2.22 -0.62; Ti 2.79 -0.11 -0.04; Ti -1.31 0.55 -2.30; Si 1.41 0.52 -2.29; Si -1.94 2.29 -0.56"}}, {"site_under_the_outermost_atoms_Å": 0.5, "the_guest_lies": "in the site", "formation_energy_eV": {"rev-vdW-DF2": 0.47, "RPBE": 0.45, "BEEF-vdW": 0.45, "r²SCAN+rVV10": 0.48, "range": "0.03 eV, 6% of their mean size", "signs": "agree"}, "energy_over_that_at_4.6_Å_eV": {"rev-vdW-DF2": -0.6, "RPBE": -0.64, "BEEF-vdW": -0.69, "r²SCAN+rVV10": -0.61, "range": "0.09 eV, 14% of their mean size", "signs": "agree"}, "in_rev-vdW-DF2": {"move_off_the_site_Å": 0.21, "height_over_the_clean_face's_outermost_atoms_Å": -0.38, "nearest_neighbours_Å": {"Si": [2.52, 2.59, 2.77, 2.89, 3.05], "Ti": [2.68, 2.7, 2.87, 2.91]}, "bader_charge_e": -0.1, "largest_move_of_a_film_atom_Å": 0.17, "it_and_its_neighbours_Å": "Zn 0.00 0.00 -0.38; Si -0.64 -2.41 -0.01; Si 1.39 2.16 -0.08; Ti -1.46 2.22 -0.03; Ti 0.75 -1.72 -2.31; Si -2.76 0.09 -0.59; Ti 2.86 0.02 -0.59; Si 1.40 0.67 -2.82; Ti -1.34 0.68 -2.87; Si 2.00 -2.26 0.03"}}, {"site_under_the_outermost_atoms_Å": 2.8, "the_guest_lies": "in the site", "formation_energy_eV": {"rev-vdW-DF2": 1.05, "RPBE": 1.06, "BEEF-vdW": 1.12, "r²SCAN+rVV10": 1.05, "range": "0.07 eV, 7% of their mean size", "signs": "agree"}, "energy_over_that_at_4.6_Å_eV": {"rev-vdW-DF2": -0.02, "RPBE": -0.02, "BEEF-vdW": -0.02, "r²SCAN+rVV10": -0.04, "range": "0.02 eV, of values near zero", "signs": "too near zero to tell"}, "in_rev-vdW-DF2": {"move_off_the_site_Å": 0.05, "height_over_the_clean_face's_outermost_atoms_Å": -2.85, "nearest_neighbours_Å": {"Si": [2.53, 2.55, 2.62, 2.71, 2.72], "Ti": [2.62, 2.64, 2.77, 2.81, 2.82]}, "bader_charge_e": -0.23, "largest_move_of_a_film_atom_Å": 0.11, "it_and_its_neighbours_Å": "Zn 0.00 0.00 -2.85; Si 1.35 2.08 -2.32; Si -0.74 -2.38 -2.32; Ti 0.71 -1.79 -4.62; Si 1.26 -0.60 -0.62; Ti -1.42 2.15 -2.26; Si -2.71 0.02 -2.87; Si 1.36 0.62 -5.11; Ti -1.41 -0.65 -0.55; Ti -1.39 0.65 -5.20; Ti 2.82 0.01 -2.82"}}, {"site_under_the_outermost_atoms_Å": 4.6, "the_guest_lies": "in the site", "formation_energy_eV": {"rev-vdW-DF2": 1.07, "RPBE": 1.09, "BEEF-vdW": 1.14, "r²SCAN+rVV10": 1.09, "range": "0.07 eV, 6% of their mean size", "signs": "agree"}, "in_rev-vdW-DF2": {"move_off_the_site_Å": 0.02, "height_over_the_clean_face's_outermost_atoms_Å": -4.58, "nearest_neighbours_Å": {"Si": [2.54, 2.55, 2.7, 2.7, 2.74], "Ti": [2.6, 2.6, 2.81, 2.83, 2.84]}, "bader_charge_e": -0.22, "largest_move_of_a_film_atom_Å": 0.11, "it_and_its_neighbours_Å": "Zn 0.00 0.00 -4.58; Si -0.71 1.75 -2.88; Si 1.37 -2.06 -5.17; Ti -1.39 -2.11 -5.19; Ti 0.72 2.43 -5.16; Si -2.70 0.00 -4.58; Si 1.33 -0.65 -2.31; Si 1.34 0.64 -6.88; Ti 2.81 -0.01 -4.57; Ti -1.42 -0.63 -2.21; Ti -1.40 0.65 -6.96"}}], "run_times": ["rev-vdW-DF2 single points on a crystal at several volumes in VASP, 3 runs (2 to 6 atoms): 395 to 784 s each on 16 vCPUs (AMD EPYC).", "RPBE single points on a crystal at several volumes in VASP, 3 runs (2 to 6 atoms): 23 to 281 s each on 16 vCPUs (AMD EPYC).", "BEEF-vdW single points on a crystal at several volumes in VASP, 3 runs (2 to 6 atoms): 263 to 917 s each on 16 vCPUs (AMD EPYC, Intel Xeon).", "r²SCAN+rVV10 single points on a crystal at several volumes in VASP, 3 runs (2 to 6 atoms): 166 to 1,004 s each on 16 vCPUs (AMD EPYC).", "a search with the learned potential PET-MAD, 5 runs (60 atoms): 32 to 58 s each on 16 vCPUs (AMD EPYC, Intel Xeon).", "rev-vdW-DF2 relaxation of a slab in VASP, with the learned potential PET-MAD choosing the steps, 6 runs (60 atoms): 890 to 1,579 s each on 16 vCPUs (AMD EPYC, Intel Xeon).", "rev-vdW-DF2 single point on a slab in VASP, with Bader's charges by critic2, 5 runs (60 atoms): 597 to 3,014 s each on 16 vCPUs (AMD EPYC, Intel Xeon).", "RPBE, BEEF-vdW and r²SCAN+rVV10 single points on a slab in VASP, 5 runs (60 atoms): 3,483 to 7,163 s each on 16 vCPUs (AMD EPYC, Intel Xeon).", "rev-vdW-DF2 test for spin in VASP, 5 runs (60 atoms): 1,679 to 7,097 s each on 16 vCPUs (AMD EPYC, Intel Xeon)."]}